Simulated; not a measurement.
{"formula": "AgAlSi3O8", "space_group": "P-1", "property": "dielectric response", "method": {"name": "r²SCAN perturbation theory, at 0 K", "program": "dft", "known_error": "In our tests against measurements, in r²SCAN, electronic permittivities under 5, in transition metals' compounds, were typically 10% off (4 crystals), and static ones under 20 were 4% off (85, mostly measured at room temperature)."}, "notes": ["The indices and the reflectance, at normal incidence, hold well below the gap and above the vibrations, and the polarisability is by Clausius and Mossotti's relation. A single permittivity is a mean over directions, and the single index and the reflectance follow from the mean electronic permittivity. The principal indices are listed lowest first, and the birefringence is their spread.", "Tensors have x along a and y in the plane of a and b, and a Born tensor is that of the atom at its site's listed position, with a row for each direction of the field. An element's sites are numbered in the structure's order.", "The listed frequencies are harmonic, at Γ and transverse, with each degenerate set given once. Stability away from Γ wasn't calculated.", "The remaining notes are on the crystal's structure and ground state.", "r²SCAN puts Cu's and Ag's filled d levels too high, so such a compound's gap is typically 0.8 to 1.5 eV too narrow, and can close."], "structure": {"cell": {"a": 7.18, "b": 7.504, "c": 7.762, "alpha": 114.36, "beta": 108.44, "gamma": 99.65}, "sites": [["Ag", "2i", 0.1583, 0.2852, 0.2653], ["Al", "2i", 0.2044, 0.8412, 0.1758], ["Si", "2i", 0.24, 0.1877, 0.8182], ["Si", "2i", 0.3094, 0.5874, 0.8043], ["Si", "2i", 0.3629, 0.8064, 0.5649], ["O", "2i", 0.0379, 0.1293, 0.8571], ["O", "2i", 0.1804, 0.703, 0.9202], ["O", "2i", 0.2264, 0.339, 0.7166], ["O", "2i", 0.262, 0.9798, 0.6606], ["O", "2i", 0.2812, 0.7174, 0.3182], ["O", "2i", 0.2783, 0.6095, 0.5969], ["O", "2i", 0.3855, 0.0952, 0.3071], ["O", "2i", 0.4433, 0.3113, 0.0425]], "relaxed_in": "r²SCAN", "starting_structure": "a calculated one from the Materials Project"}, "values": {"static_permittivity": 6.18, "electronic_permittivity": 2.61, "ionic_permittivity": 3.56, "refractive_index": 1.62, "principal_refractive_indices": [1.604, 1.617, 1.628], "birefringence": 0.024, "reflectance_below_the_gap": 0.055, "electronic_polarisability_Å3_per_formula_unit": 14.2, "static_permittivity_tensor": [[6.48, 1.24, -0.36], [1.24, 6.47, -0.36], [-0.36, -0.36, 5.58]], "electronic_permittivity_tensor": [[2.61, -0.04, 0.02], [-0.04, 2.62, 0], [0.02, 0, 2.61]], "born_charges_e": [{"site": "Ag", "mean": 1.33, "tensor": [[1.3, -0.21, 0.06], [-0.21, 1.31, 0.05], [0.05, 0.08, 1.38]]}, {"site": "Al", "mean": 2.7, "tensor": [[2.69, 0, 0.01], [-0.02, 2.56, 0], [0.12, -0.16, 2.86]]}, {"site": "Si1", "mean": 3.4, "tensor": [[3.57, -0.04, -0.03], [0.03, 3.46, 0.04], [-0.08, 0.19, 3.18]]}, {"site": "Si2", "mean": 3.29, "tensor": [[3.29, -0.02, -0.17], [0, 3.35, 0.02], [0.09, -0.19, 3.22]]}, {"site": "Si3", "mean": 3.22, "tensor": [[3.17, 0.03, 0.21], [-0.05, 3.31, -0.11], [-0.08, 0.03, 3.18]]}, {"site": "O1", "mean": -1.79, "tensor": [[-2.52, -0.25, 0.07], [-0.27, -1.44, 0.06], [0.03, 0.06, -1.4]]}, {"site": "O2", "mean": -1.72, "tensor": [[-2.11, 0.33, 0.46], [0.3, -1.19, -0.14], [0.36, -0.05, -1.87]]}, {"site": "O3", "mean": -1.72, "tensor": [[-1.12, 0.01, 0.01], [-0.04, -2.77, 0.08], [-0.01, 0.09, -1.27]]}, {"site": "O4", "mean": -1.8, "tensor": [[-1.97, 0.69, 0.58], [0.74, -1.78, -0.59], [0.65, -0.61, -1.65]]}, {"site": "O5", "mean": -1.67, "tensor": [[-1.15, 0.03, -0.07], [0.04, -1.72, 0.44], [-0.02, 0.44, -2.15]]}, {"site": "O6", "mean": -1.75, "tensor": [[-1.13, -0.28, 0.19], [-0.3, -2.24, 0.42], [0.2, 0.39, -1.89]]}, {"site": "O7", "mean": -1.71, "tensor": [[-2.02, -0.16, -0.56], [-0.11, -1.68, -0.2], [-0.46, -0.21, -1.43]]}, {"site": "O8", "mean": -1.77, "tensor": [[-2.01, -0.12, -0.76], [-0.13, -1.16, -0.06], [-0.85, -0.06, -2.15]]}], "infrared_active_frequencies_cm-1": [43, 75, 102, 112, 159, 172, 212, 242, 256, 270, 299, 324, 328, 359, 376, 388, 404, 417, 450, 473, 516, 562, 606, 634, 715, 732, 750, 778, 977, 1011, 1022, 1042, 1090, 1099, 1136, 1170], "permittivity_that_each_adds": [1.02, 0.09, 0.28, 0.19, 0.02, 0.01, 0.01, 0.01, 0.0, 0.03, 0.02, 0.06, 0.07, 0.21, 0.07, 0.09, 0.24, 0.02, 0.07, 0.02, 0.07, 0.22, 0.03, 0.04, 0.02, 0.04, 0.02, 0.02, 0.15, 0.1, 0.09, 0.08, 0.02, 0.04, 0.06, 0.03], "other_optical_frequencies_cm-1": [30, 60, 72, 86, 99, 126, 146, 157, 167, 180, 202, 245, 255, 286, 304, 319, 340, 389, 402, 406, 442, 474, 482, 498, 575, 624, 637, 704, 747, 762, 805, 976, 1008, 1015, 1037, 1062, 1096, 1125, 1161], "highest_polar_longitudinal_frequency_cm-1": 1220}, "ground_state": {"method": "r²SCAN", "program": "dft", "energy_above_hull_meV_per_atom": 16, "magnetic_order": "none"}, "notes_on_the_results": {"notes": ["Of the 3.56 that the ions add to the mean permittivity, 1.02 comes from the vibration at 43 cm⁻¹ (kinetic energy 69% Ag and 17% O). The polar vibrations' mean frequency, weighted by what each adds and taken over inverse squares, is 76 cm⁻¹.", "The lowest optical vibration's kinetic energy is 99% Ag, and the highest one's 83% O and 16% Si.", "The structure's symmetry forbids piezoelectricity."]}, "run_times": {"this_property": ["r²SCAN DFPT Γ-point phonons, permittivity and Born charges with their ground state (26 atoms, 36 k-points, further k-points of its own for the field's response): 2.9 min on 16 vCPUs (Intel Xeon)."]}}